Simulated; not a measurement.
{"formula": "LaGaN", "space_group": "R-3m", "property": "surface energy and work function", "of": {"face": "(1 0 -1 1)", "termination": "Ga, with N at 0.37 Å beneath it as cut"}, "method": {"name": "r²SCAN on a slab", "program": "dft", "known_error": "In our r²SCAN tests, work functions were 0.2 eV too low on average and up to 0.7 (37 faces of 16 crystals), and five elements' mean surface energies within 21% of measurement; compounds' are untested."}, "notes": ["The surface stress is rough: in our test on one face of a metal, it went from 0.8 to 1.9 N/m with the mesh and the thickness.", "The cut breaks 6.5 Ga–Ga (2.61 Å), 6.5 La–Ga (3.13 Å), 6.5 La–N (2.54 Å) and 3.2 La–La (3.65 Å) bonds per nm², for the two new faces together.", "The slab is bare and stoichiometric. A learned potential (PET-OMat) chose its cut and starting positions, from which r²SCAN relaxed it. A reconstruction may have been missed, and no other thickness was tried."], "caution": "The crystal's structure or ground state is in some doubt; see the notes after the results.", "values": {"surface_energy_J_per_m2": 1.12, "work_function_eV": 3.68, "tensile_surface_stress_averaged_over_directions_N_per_m": 1.5, "outer_atoms_move_out_from_slab_middle_A": {"Ga": 0.16}}, "structure": {"cell": {"a": 4.38, "c": 20.887}, "sites": [["La", "6c", 0, 0, 0.1036], ["Ga", "6c", 0, 0, 0.3183], ["N", "6c", 0, 0, 0.2198]], "relaxed_in": "r²SCAN", "starting_structure": "a guess, made by putting other elements into another crystal's structure, and relaxing or resizing it with learned potentials", "slab": {"atoms": 24, "thickness_A": 14.9, "surface_cell": {"a": 4.38, "b": 7.41, "gamma": 107.2}}}, "ground_state": {"method": "r²SCAN", "program": "dft", "energy_above_hull_meV_per_atom": 0, "magnetic_order": "none"}, "notes_on_the_results": {"notes": ["The remaining notes are on the crystal's structure and ground state.", "The ground state's bands, in r²SCAN, touch or overlap only slightly, and that functional can close a real gap."]}, "run_times": {"this_property": ["The learned potential PET-OMat, first guess at the structure, which DFT may not use (6 atoms): 5 s on 4 vCPUs (AMD EPYC).", "The learned potential PET-OMat, screening and relaxations of candidate slabs, 3 runs (at most 112 atoms): from 20 s (1 face) to 2.8 min (14 faces) on 16 vCPUs (AMD EPYC), summing to 3.7 min.", "r²SCAN relaxation in a fixed cell, 3 runs (cell with vacuum): from 4 s (12 atoms, 81 k-points, 4 steps) to 35 s (24 atoms, 45 k-points, 5 steps) on 16 vCPUs, summing to 62 s.", "r²SCAN single point, 2 runs (24 atoms, 104 k-points, cell with vacuum): 25 to 62 s each on 16 vCPUs.", "r²SCAN single point, 4 runs: from 33 s (12 atoms, 169 k-points, cell with vacuum) to 2.0 min (6 atoms, 1,976 k-points) on 4 vCPUs (Intel Xeon), summing to 5.5 min.", "Together these used 2.0 vCPU-hours.", "These runs were for 3 cuts of its faces together."]}}